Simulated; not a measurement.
{"formula": "Fe6OF11", "space_group": "Cm", "property": "Bader charges", "method": {"name": "r²SCAN+U (U = 2.5 eV on Fe), with Bader's analysis of the density", "program": "our DFT code", "known_error": "In our tests on over 100 crystals, our DFT code's and VASP's mean charges of an element differed by 0.01 e in the median, and by about 0.3 e at most, in perchlorates, where our DFT code's match a calculation with all the electrons."}, "notes": ["Sites are numbered by element in the order of the structure's list, and are given only where an element's atoms differ by 0.05 e or more.", "A Bader charge is not an oxidation state: in a salt it's usually smaller, and in an alloy it also counts how the atoms share the space.", "Our own script averages the atoms' charges, and gives any maximum of the density on a bond between two like atoms of a non-metal or metalloid to those atoms.", "The remaining notes are on the crystal's structure and ground state.", "In our tests on five chlorides and bromides, the gap in r²SCAN with a U was up to 1.5 eV too narrow. We have tested no fluoride, whose gap may be several eV too narrow.", "r²SCAN+U can choose the wrong magnetic order, or give one to a crystal that really has none."], "structure": {"cell": {"a": 9.286, "b": 6.693, "c": 7.378, "beta": 109.35}, "sites": [["Fe", "2a", 0, 0, 0], ["Fe", "2a", 0.003, 0, 0.4813], ["Fe", "2a", 0.3074, 0, 0.3239], ["Fe", "2a", 0.3319, 0, 0.8219], ["Fe", "2a", 0.6607, 0, 0.1573], ["Fe", "2a", 0.6655, 0, 0.6528], ["O", "2a", 0.1054, 0, 0.2953], ["F", "2a", 0.2475, 0, 0.0373], ["F", "2a", 0.4206, 0, 0.6074], ["F", "2a", 0.5454, 0, 0.3462], ["F", "2a", 0.7645, 0, 0.9587], ["F", "2a", 0.9001, 0, 0.6871], ["F", "4b", 0.0005, 0.2993, 0.9796], ["F", "4b", 0.1649, 0.2042, 0.6651], ["F", "4b", 0.3274, 0.2958, 0.3244]], "relaxed_in": "r²SCAN+U (U = 2.5 eV on Fe)", "starting_structure": "a calculated one from the Alexandria database"}, "values": {"mean_charges_e": {"Fe": 1.67, "O": -1.22, "F": -0.8}, "charges_of_unlike_sites_e": {"Fe1": 1.59, "Fe2": 1.58, "Fe3": 2.01, "Fe4": 1.61, "Fe5": 1.61, "Fe6": 1.61}, "mean_basin_volumes_Å3": {"Fe": 9.4, "O": 14.4, "F": 13.2}}, "ground_state": {"method": "r²SCAN+U", "program": "our DFT code", "energy_above_hull_meV_per_atom": 24, "magnetic_order": "ferrimagnetic"}, "run_times": {"this_property": ["Our DFT code, r²SCAN+U single point with Bader charges (18 atoms, 192 k-points, spin-polarised): 73 s on 16 vCPUs (AMD EPYC)."]}}